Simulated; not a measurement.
{"formula": "InGa3As4", "space_group": "P-43m", "property": "point defect", "of": {"defect": "O on As's site"}, "method": {"name": "r²SCAN+rVV10 supercell at one k-point, searched from several starting structures in PBEsol, corrected for its size, and set against HSE06's band edges", "program": "VASP 6.6.1, with our DFT code for the band edges and the permittivity, and pydefect 0.10.1 for the correction", "known_error": "Twenty donors' levels were 0.15 eV from measured ones on average, but the seven deeper than 0.1 eV were 0.4 off and the worst 1.4; formation energies were 0.5 eV off for Schottky and Frenkel pairs, nearly all in halides, and a like calculation of neutral oxygen vacancies was 0.8 eV off."}, "notes": ["Charges from +1 to −1 were calculated, in a supercell of 48 atoms whose images lie 10.0 Å apart. There, at one mean-value k-point, away from Γ, VASP relaxed ten defect structures with PBEsol, and then, with r²SCAN+rVV10, the best at each charge that the defect held. A relaxation stops, often at its first step in the second functional, once it is predicted to gain under 4 meV more in the first or 8 meV in the second, and that gain is counted. One that runs out of steps may have up to 50 meV left. The size correction (after Kumagai and Oba) uses a static permittivity of 14.3.", "O₂ is taken as no richer than at 1000 K and 1 bar, and all else is at 0 K.", "Only the nearest neighbours are listed, so longer bonds may be left out."], "caution": "The crystal's structure or ground state is in some doubt; see the notes after the results.", "values": {"host_band_gap_eV": 1.0, "stable_charges": [1, -1], "transition_levels": [{"charges": "+1/-1", "above_valence_band_eV": 0.69, "below_conduction_band_eV": 0.31}], "formation_energy_with_fermi_level_at_valence_band_top_eV": {"+1": 1.47, "0": 2.33, "-1": 2.85}, "formation_energy_with_fermi_level_in_mid_gap_eV": 1.97, "growth_for_these_energies": {"favours_the_defect": "most", "chemical_potentials_from_elements_at_0_K_eV": {"O": -3.47, "As": -0.72}, "in_equilibrium_with": ["the phases into which the crystal would decompose, in its place", "elemental In", "solid GaAs from the Materials Project", "solid Ga₂O₃ from the Materials Project"]}, "capture_of_a_carrier": {"charge_before": -1, "captures": "hole", "zero_phonon_line_eV": 0.52, "relaxation_energy_eV": 0.47, "mean_phonon_energy_meV": 18, "huang_rhys_factor": 26.1, "classical_barrier_to_nonradiative_capture_eV": 0.0, "emission_peak_if_radiative_eV": null, "emission_width_at_300_K_eV": null}}, "structure": {"cell": {"a": 5.757}, "sites": [["In", "1a", 0, 0, 0], ["Ga", "3c", 0, 0.5, 0.5], ["As", "4e", 0.2596, 0.2596, 0.2596]], "relaxed_in": "r²SCAN+rVV10", "starting_structure": "an ordered model of a disordered alloy, made by putting other elements into a structure from the Materials Project or the Crystallography Open Database and relaxing it with the learned potential PET-OMat"}, "ground_state": {"method": "r²SCAN+rVV10", "program": "our DFT code", "energy_above_hull_meV_per_atom": 20, "magnetic_order": "none"}, "notes_on_the_results": {"notes": ["Aligned by the mean electrostatic potential, HSE06's valence-band top lies 0.15 eV below r²SCAN+rVV10's, and its conduction-band bottom 0.24 eV above r²SCAN+rVV10's, whose gap is 0.61 eV with the supercell's settings. Unless it is said below, a deep level stays put while those edges move, so its depth changes by that edge's shift.", "The level (+1/−1) takes more than one electron at once (negative U), and there the charge 0 lies 0.17 eV higher.", "At a charge of +1, it has 2 Ga at 2.00 Å and 1 In at 2.24 Å, where As had 3 Ga at 2.46 Å and 1 In at 2.59 Å, and lies 0.5 Å off the site. At a charge of −1, it has 2 Ga at 1.93 Å and 1 In at 2.27 Å, where As had 3 Ga at 2.46 Å and 1 In at 2.59 Å, and lies 1.0 Å off the site, and one In atom has moved 0.9 Å towards the defect's site.", "These energies put the crystal 20 meV per atom above its competing phases of other formulas, which is within the functional's error, so it is taken as level with them, which narrows the chemical potentials' range or fixes them.", "At a charge of −1 the defect can capture a hole from the valence-band top, which frees 0.52 eV. The atoms then move, by 7.6 amu^½ Å in mass-weighted distance, and give 0.47 eV to phonons, so the emission peaks at 0.05 eV. By the forces that set off that motion, the phonons' mean energy is 18 meV, and so the Huang–Rhys factor is 26. That makes the band 0.22 eV wide at half its height in the cold, and 0.37 eV at 300 K. The two states' parabolas cross 0.00 eV up, which is the classical barrier to capture without light. Any error in HSE06's gap passes into these energies. This capture is at the level (0/−1), 0.52 eV above the valence-band top and 0.48 eV below the conduction-band bottom. That isn't among the levels above, since the state at a charge of 0 misses being stable by 0.17 eV where it comes nearest. In that state, with one unpaired electron and 37% of the atoms' spin on one Ga, it has 2 Ga at 1.98 Å and 1 In at 2.24 Å, where As had 3 Ga at 2.46 Å and 1 In at 2.59 Å, and lies 0.6 Å off the site. Stiff modes rule the phonons' mean energy, so the Huang–Rhys factor is a lower bound. By these energies so much of what the capture frees goes to phonons that it would hardly give light, so its peak and width are only for information. In our tests in GaN, this method's emission peaks were 0.15 to 0.9 eV too low.", "The remaining notes are on the crystal's structure and ground state.", "At its size, the gap in r²SCAN+rVV10 is typically 20 to 40% too narrow, by our tests, and can be under half the real one."]}, "run_times": {"this_property": ["Our DFT code, r²SCAN single point, 2 runs (8 atoms): 5 s (54 k-points) and 7 s (256 k-points) on 4 vCPUs (AMD EPYC).", "Our DFT code, r²SCAN single point with band energies, 3 runs (8 atoms): from 5 s (128 k-points, bands at 2 k-points) to 11 s (128 k-points, bands at 48 k-points) on 4 vCPUs (AMD EPYC), summing to 21 s.", "Our DFT code, HSE06 single point with band energies (8 atoms, 5×5×5 k-mesh, bands at 1 k-point): 36 s on 16 vCPUs (AMD EPYC).", "Our DFT code, r²SCAN DFPT Γ-point phonons, permittivity and Born charges with their ground state (8 atoms, 256 k-points, 256-point k-mesh for the density and further k-points of its own for the field's response): 33 s on 16 vCPUs (AMD EPYC).", "pydefect, finite-size charge corrections, 10 runs: 2 to 3 s each on 4 vCPUs (AMD EPYC), summing to 23 s.", "Its runs, timed or not, include those on the perfect crystal, and any on an element, but not those behind its hull of competing phases."]}}